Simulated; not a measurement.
{"formula": "Ca5Sb2Te2", "space_group": "Cmce", "property": "spin–orbit splittings at the band edges", "method": {"name": "r²SCAN with spin–orbit coupling", "program": "dft", "known_error": "In our tests on 11 semiconductors with no atom heavier than tellurium, r²SCAN's split-off energies were typically 5% under the measured ones (in Carrier and Wei, arXiv:cond-mat/0403409), while its gaps are usually too narrow, and its spin splittings have had only one test against measurement (Sakano et al., arXiv:1205.3005)."}, "notes": ["The bands, and so the gap, were made self-consistent with spin–orbit coupling, with no atom moved.", "The crystal has an inversion, which with time reversal keeps every level twofold, so no band's spins are split.", "The remaining notes are on the crystal's structure and ground state.", "Without spin–orbit coupling, a narrow gap in r²SCAN+rVV10 of a compound of Sb, Te, Hg or Tl can be too wide as well as too narrow.", "With spin–orbit coupling a gap in r²SCAN+rVV10 is usually too narrow, so it needn't be nearer the real one than the gap without."], "structure": {"cell": {"a": 15.425, "b": 8.492, "c": 8.535}, "sites": [["Ca", "4a", 0, 0, 0], ["Ca", "16g", 0.128, 0.1533, 0.3506], ["Sb", "8f", 0, 0.1542, 0.6547], ["Te", "8d", 0.2039, 0, 0]], "relaxed_in": "r²SCAN+rVV10", "starting_structure": "a calculated one from the Alexandria database"}, "values": {"r²SCAN_gap_without_the_coupling_eV": 1.05, "r²SCAN_gap_with_the_coupling_eV": 0.89, "valence_top_at": "Γ", "conduction_bottom_at": "Γ", "valence_spin_splitting_meV": 0, "valence_spin_splitting_coefficient_α_eV_Å": 0, "conduction_spin_splitting_meV": 0, "conduction_spin_splitting_coefficient_α_eV_Å": 0}, "ground_state": {"method": "r²SCAN+rVV10", "program": "dft", "energy_above_hull_meV_per_atom": 33, "magnetic_order": "none"}, "notes_on_the_results": {"notes": ["Without the coupling, neither edge is a threefold level that lies clear of the other bands, so no split-off energy is given."]}, "run_times": {"this_property": ["r²SCAN single point, 2 runs (18 atoms): 18 s (3×3×3 k-mesh) and 26 s (72 k-points) on 4 vCPUs (AMD EPYC).", "r²SCAN single point with band energies (18 atoms, 3×3×3 k-mesh, bands at 46 k-points): 25 s on 16 vCPUs (AMD EPYC).", "r²SCAN single point with band energies (18 atoms, 3×3×3 k-mesh, bands at 11 k-points): 26 s on 4 vCPUs (AMD EPYC).", "r²SCAN+SOC single point with band energies (18 atoms, 3×3×3 k-mesh, with a search for the band edges over many further k-points): 32 s on 16 vCPUs (AMD EPYC).", "Together these used 20 vCPU-minutes."]}}